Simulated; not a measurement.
{"formula": "PdSBr3", "space_group": "C2/c", "property": "electric field gradients and quadrupole couplings", "method": {"name": "r²SCAN+rVV10", "program": "dft", "known_error": "In our tests on 74 crystals, 83 quadrupole couplings of various elements lay typically 10% from the measured ones, and within 25% four times in five, though small ones can be far off."}, "notes": ["The gradients are for atoms at rest. Vzz is the tensor's principal value of largest size. A coupling is the size of eQVzz/h, for the isotope's tabulated quadrupole moment Q (Stone, IAEA, INDC(NDS)-0833, 2021). A site's number counts its element's sites in the structure's order."], "caution": "Some of these results are doubtful; see the notes after them.", "values": {"sites": {"Pd": {"Vzz_1e21_V_per_m2": null}, "S": {"Vzz_1e21_V_per_m2": -15.5, "asymmetry": 0.64, "isotope": "33S", "quadrupole_coupling_size_MHz": 26.0, "highest_NQR_line_MHz": 13.9}, "Br1": {"Vzz_1e21_V_per_m2": -41.5, "asymmetry": 0.87, "Vzz_axis": "at 88° to its shortest bond (to Pd)", "isotope": "79Br", "quadrupole_coupling_size_MHz": 310, "highest_NQR_line_MHz": 173}, "Br2": {"Vzz_1e21_V_per_m2": 65.3, "asymmetry": 0.06, "Vzz_axis": "towards a neighbouring Pd", "isotope": "79Br", "quadrupole_coupling_size_MHz": 488, "highest_NQR_line_MHz": 244}, "Br3": {"Vzz_1e21_V_per_m2": -46.6, "asymmetry": 0.38, "Vzz_axis": "at 89° to its shortest bond (to Pd)", "isotope": "79Br", "quadrupole_coupling_size_MHz": 348, "highest_NQR_line_MHz": 178}}}, "structure": {"cell": {"a": 6.797, "b": 13.103, "c": 12.706, "beta": 90.36}, "sites": [["Pd", "8f", 0.0694, 0.0753, 0.3836], ["S", "8f", 0.023, 0.2422, 0.1762], ["Br", "8f", 0.1074, 0.1177, 0.9522], ["Br", "8f", 0.1184, 0.3749, 0.5392], ["Br", "8f", 0.2411, 0.0221, 0.2184]], "relaxed_in": "r²SCAN+rVV10", "starting_structure": "a calculated one from the Alexandria database"}, "ground_state": {"method": "r²SCAN+rVV10", "program": "dft", "energy_above_hull_meV_per_atom": 75, "magnetic_order": "none"}, "notes_on_the_results": {"notes": ["In 10²¹ V/m², Vzz comes out as −5.46 (asymmetry 0.69) at Pd. That isn't given as a value, since it's what is left of large parts that cancel, on which our codes have disagreed.", "By Löwdin's projections, Br1's p orbital along the axis of Vzz holds 1.96 electrons, and the two across it 1.64 each on average; Br2's p orbital along the axis of Vzz holds 1.40 electrons, and the two across it 1.94 each on average; Br3's p orbital along the axis of Vzz holds 1.98 electrons, and the two across it 1.61 each on average. These counts move charge from anions to cations, so they compare only between sites with like neighbours, and to about 0.03 electron. In our tests such counts followed large changes of a gradient, but not always those of about 10%.", "Where the asymmetry is near 1, Vzz's sign and axis say little.", "The remaining notes are on the crystal's structure and ground state.", "Started from a learned potential's guess instead, DFT relaxes the crystal into another form, with space group C2/c and 27.70 Å³ per atom, which is 7 meV per atom lower, and which the energy above the hull doesn't count.", "In r²SCAN+rVV10, a gap as narrow as this crystal's is often half the real one, or less."]}, "run_times": {"this_property": ["r²SCAN+rVV10 single point with electric field gradients (20 atoms, 75 k-points): 22 s on 16 vCPUs (Intel Xeon).", "r²SCAN+rVV10 single point (20 atoms, 75 k-points): 27 s on 16 vCPUs (Intel Xeon).", "Together these used 13 vCPU-minutes."]}}